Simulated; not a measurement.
{"formula": "SrCaB2O5", "space_group": "Pbca", "property": "electric field gradients and quadrupole couplings", "method": {"name": "r²SCAN", "program": "dft", "known_error": "In our tests on 74 crystals, 83 quadrupole couplings of various elements lay typically 10% from the measured ones, and within 25% four times in five, though small ones can be far off."}, "notes": ["The gradients are for atoms at rest. Vzz is the tensor's principal value of largest size. A coupling is the size of eQVzz/h, for the isotope's tabulated quadrupole moment Q (Stone, IAEA, INDC(NDS)-0833, 2021). A site's number counts its element's sites in the structure's order.", "The remaining notes are on the crystal's structure and ground state.", "The gap in r²SCAN is typically 20 to 30% too narrow, by our tests."], "caution": "Some of these results are doubtful; see the notes after them.", "structure": {"cell": {"a": 5.86, "b": 12.705, "c": 12.147}, "sites": [["Sr", "8c", 0.1131, 0.0845, 0.1205], ["Ca", "8c", 0.122, 0.2377, 0.868], ["B", "8c", 0.1188, 0.1756, 0.6108], ["B", "8c", 0.1236, 0.5128, 0.8793], ["O", "8c", 0.0032, 0.7298, 0.8124], ["O", "8c", 0.0879, 0.066, 0.6017], ["O", "8c", 0.1071, 0.0831, 0.3307], ["O", "8c", 0.1779, 0.0591, 0.911], ["O", "8c", 0.2271, 0.7249, 0.5447]], "relaxed_in": "r²SCAN", "starting_structure": "a guess, made by putting other elements into another crystal's structure, and relaxing or resizing it with learned potentials"}, "values": {"sites": {"Sr": {"Vzz_1e21_V_per_m2": -6.49, "asymmetry": 0.96, "isotope": "87Sr", "quadrupole_coupling_size_MHz": 47.8, "highest_NQR_line_MHz": 7.34}, "Ca": {"Vzz_1e21_V_per_m2": 1.33, "asymmetry": 0.58, "isotope": "43Ca", "quadrupole_coupling_size_MHz": 1.31, "highest_NQR_line_MHz": 0.272}, "B1": {"Vzz_1e21_V_per_m2": 2.71, "asymmetry": 0.35, "Vzz_axis": "at 89° to its shortest bond (to O)", "isotope": "11B", "quadrupole_coupling_size_MHz": 2.66, "highest_NQR_line_MHz": 1.36}, "B2": {"Vzz_1e21_V_per_m2": 2.65, "asymmetry": 0.51, "Vzz_axis": "at 89° to its shortest bond (to O)", "isotope": "11B", "quadrupole_coupling_size_MHz": 2.6, "highest_NQR_line_MHz": 1.36}, "O1": {"Vzz_1e21_V_per_m2": -5.8, "asymmetry": 0.72, "isotope": "17O", "quadrupole_coupling_size_MHz": 3.59, "highest_NQR_line_MHz": 0.996}, "O2": {"Vzz_1e21_V_per_m2": 8.44, "asymmetry": 0.28, "isotope": "17O", "quadrupole_coupling_size_MHz": 5.23, "highest_NQR_line_MHz": 1.54}, "O3": {"Vzz_1e21_V_per_m2": -4.8, "asymmetry": 0.77, "isotope": "17O", "quadrupole_coupling_size_MHz": 2.97, "highest_NQR_line_MHz": 0.816}, "O4": {"Vzz_1e21_V_per_m2": -5.75, "asymmetry": 0.72, "isotope": "17O", "quadrupole_coupling_size_MHz": 3.56, "highest_NQR_line_MHz": 0.987}, "O5": {"Vzz_1e21_V_per_m2": -5.48, "asymmetry": 0.75, "isotope": "17O", "quadrupole_coupling_size_MHz": 3.39, "highest_NQR_line_MHz": 0.936}}}, "ground_state": {"method": "r²SCAN", "program": "dft", "energy_above_hull_meV_per_atom": 0, "magnetic_order": "none"}, "notes_on_the_results": {"notes": ["By Löwdin's projections, B1's p orbital along the axis of Vzz holds 0.53 electrons, and the two across it 0.64 each on average; B2's p orbital along the axis of Vzz holds 0.53 electrons, and the two across it 0.64 each on average. These counts move charge from anions to cations, so they compare only between sites with like neighbours, and to about 0.03 electron. In our tests an imbalance of under 0.2 electron followed the gradient poorly.", "Where the asymmetry is near 1, Vzz's sign and axis say little."]}, "run_times": {"this_property": ["r²SCAN single point with electric field gradients (72 atoms, 63 k-points): 30 s on 16 vCPUs (AMD EPYC).", "r²SCAN single point (72 atoms, 63 k-points): 62 s on 16 vCPUs (AMD EPYC).", "Together these used 25 vCPU-minutes."]}}